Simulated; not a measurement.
{"formula": "La3YBi2", "space_group": "P-4m2", "property": "magnetic ground state among collinear orders", "method": {"name": "r²SCAN+rVV10", "program": "dft", "known_error": "On metals with no moment on V to Ni or in an f shell in our tests, it told rightly whether a magnet has a net moment or is an antiferromagnet in 4 of 7, gave moments to 7 of 18 that have no magnetic order, and made weak magnets' moments several times too large. Its competing phases and elements may have used any of our builds. Put on one zero, their energies agreed within 0.13 meV per atom in nine of ten, but about one magnetic run in fifty ended in another state."}, "notes": ["The moments are spins alone, and a site's is that within a sphere whose radius is about 0.4 of its atom's shortest bond.", "A label such as La1 counts that element's sites, in the structure's order.", "The values with spin–orbit coupling rest on a further run, with no atom moved and the spins started along c. All the others leave it out."], "caution": "Some of these results are doubtful; see the notes after them.", "structure": {"cell": {"a": 4.69, "c": 9.154}, "sites": [["La", "1a", 0, 0, 0], ["La", "2g", 0, 0.5, 0.357], ["Y", "1b", 0.5, 0.5, 0], ["Bi", "2g", 0, 0.5, 0.7293]], "relaxed_in": "r²SCAN+rVV10", "starting_structure": "a calculated one from the Alexandria database"}, "values": {"magnetic_order": "ferrimagnetic", "kind_of_order_is_decided_in_this_method": false, "net_moment_μB_per_formula_unit": 0.3, "magnetisation_T": 0.017, "site_moments_μB": {"La1": -0.18, "La2": 0.18, "Y": -0.21}, "spin_polarisation_at_fermi_level_percent": -13, "with_spin_orbit": {"sizes_of_spin_moments_μB": {"La": {"from": 0.09, "to": 0.19}}, "net_spin_moment_μB_per_formula_unit": 0.64}, "without_it_on_the_same_k_points": {"sizes_of_spin_moments_μB": {"La": 0.15}, "net_spin_moment_μB_per_formula_unit": 0.64}, "list_of_orders": [{"order": "the ground state's order (spins opposed in all of the La1–La2 pairs at 4.02 Å and none of the La1–La1 pairs at 4.69 Å)", "energy_meV_per_magnetic_atom": 0}, {"order": "spins opposed in all of the La1–La1 pairs at 4.69 Å (0.2 μB on only 1/3 of the La and no moment on Y)", "energy_meV_per_magnetic_atom": 7.6}, {"order": "another order (no moment on La)", "energy_meV_per_magnetic_atom": 10.2}]}, "ground_state": {"method": "r²SCAN+rVV10", "program": "dft", "energy_above_hull_meV_per_atom": 44}, "notes_on_the_results": {"notes": ["By their coarse meshes of k-points, the list's energies can be several meV off.", "The polarisation is averaged over about 0.1 eV, and is negative since it favours the minority spin.", "The magnetic order is undecided, since the lowest states are too close to rank with confidence. One of them has a net moment of 1.0 μB per formula unit, and the values are for another. Spins are parallel out to 3.32 Å, and opposed in all of the La1–La2 pairs at 4.02 Å and in all of the La2–Y pairs at 4.02 Å. DFT often gives a metal weak moments that the real one lacks, so this one's may not be real.", "No state is clearly lower than this one, of those found from 12 collinear starts. The list's distances and energies, per La or Y atom, are from rougher runs with fewer k-points, on the structure relaxed from parallel spins. Some spins of a parallel start turned over by themselves, so there is no relaxed parallel state to compare with. The list leaves out the state without moments, which lies at +10.3.", "Its states at the Fermi level have no value with spin–orbit coupling, since the ground state and the further runs with it and without it don't all have the same net moment, which may or may not be the coupling's doing."]}}